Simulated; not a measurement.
{"formula": "C10H9AuBrNS", "space_group": "P-1", "property": "electric field gradients and quadrupole couplings", "method": {"name": "r²SCAN+rVV10", "program": "dft", "known_error": "These runs use's own PAW data, which differ from the ground state's."}, "notes": ["The gradients are for atoms at rest. Vzz is the tensor's principal value of largest size. A coupling is the size of eQVzz/h, for the isotope's tabulated quadrupole moment Q (Stone, IAEA, INDC(NDS)-0833, 2021). A site's number counts its element's sites in the structure's order.", "Spin–orbit coupling is left out, which can move the gradients at and beside Au. In our tests it moved some heavy elements' by next to nothing, and Bi's in Bi₂Se₃ by over half.", "Our tests had no ²H, and no ¹⁴N in a molecule. Where water or a CH₃, NH₃ or NH₄ group turns, a measured coupling is an average, and can be far smaller.", "The remaining notes are on the crystal's structure and ground state.", "In a crystal of molecules, the gap in r²SCAN+rVV10 was typically 35 to 45% narrower than by G₀W₀ in our tests."], "caution": "Some of these results are doubtful; see the notes after them.", "values": {"sites": {"N": {"Vzz_1e21_V_per_m2": -4.52, "asymmetry": 0.12, "isotope": "14N", "quadrupole_coupling_size_MHz": 2.23, "highest_NQR_line_MHz": 1.74}, "H1": {"Vzz_1e21_V_per_m2": 2.53, "asymmetry": 0.07, "isotope": "2H", "quadrupole_coupling_size_MHz": 0.175, "highest_NQR_line_MHz": 0.134}, "H2": {"Vzz_1e21_V_per_m2": 2.74, "asymmetry": 0.07, "isotope": "2H", "quadrupole_coupling_size_MHz": 0.19, "highest_NQR_line_MHz": 0.146}, "H3": {"Vzz_1e21_V_per_m2": 2.74, "asymmetry": 0.05, "isotope": "2H", "quadrupole_coupling_size_MHz": 0.189, "highest_NQR_line_MHz": 0.144}, "H4": {"Vzz_1e21_V_per_m2": 2.53, "asymmetry": 0.08, "isotope": "2H", "quadrupole_coupling_size_MHz": 0.175, "highest_NQR_line_MHz": 0.135}, "H5": {"Vzz_1e21_V_per_m2": 2.71, "asymmetry": 0.08, "isotope": "2H", "quadrupole_coupling_size_MHz": 0.187, "highest_NQR_line_MHz": 0.144}, "H6": {"Vzz_1e21_V_per_m2": 2.69, "asymmetry": 0.04, "isotope": "2H", "quadrupole_coupling_size_MHz": 0.186, "highest_NQR_line_MHz": 0.142}, "H7": {"Vzz_1e21_V_per_m2": 2.75, "asymmetry": 0.03, "isotope": "2H", "quadrupole_coupling_size_MHz": 0.19, "highest_NQR_line_MHz": 0.144}, "H8": {"Vzz_1e21_V_per_m2": 2.73, "asymmetry": 0.06, "isotope": "2H", "quadrupole_coupling_size_MHz": 0.189, "highest_NQR_line_MHz": 0.144}, "H9": {"Vzz_1e21_V_per_m2": 2.76, "asymmetry": 0.06, "isotope": "2H", "quadrupole_coupling_size_MHz": 0.191, "highest_NQR_line_MHz": 0.146}, "Au": {"Vzz_1e21_V_per_m2": -62.9, "asymmetry": 0.05, "Vzz_axis": "towards a neighbouring C", "isotope": "197Au", "quadrupole_coupling_size_MHz": 832, "highest_NQR_line_MHz": 416}, "C1": {"Vzz_1e21_V_per_m2": 3.95, "asymmetry": 0.3}, "C2": {"Vzz_1e21_V_per_m2": -2.46, "asymmetry": 0.03}, "C3": {"Vzz_1e21_V_per_m2": -2.64, "asymmetry": 0.09}, "C4": {"Vzz_1e21_V_per_m2": 2.88, "asymmetry": 0.35}, "C5": {"Vzz_1e21_V_per_m2": 2.81, "asymmetry": 0.81}, "C6": {"Vzz_1e21_V_per_m2": -3.65, "asymmetry": 0.76}, "C7": {"Vzz_1e21_V_per_m2": 2.7, "asymmetry": 0.37}, "C8": {"Vzz_1e21_V_per_m2": 3.57, "asymmetry": 0.28}, "C9": {"Vzz_1e21_V_per_m2": 3.29, "asymmetry": 0.07}, "C10": {"Vzz_1e21_V_per_m2": 3.23, "asymmetry": 0.06}, "S": {"Vzz_1e21_V_per_m2": 17.3, "asymmetry": 0.54, "isotope": "33S", "quadrupole_coupling_size_MHz": 29.0, "highest_NQR_line_MHz": 15.2}, "Br": {"Vzz_1e21_V_per_m2": 30.2, "asymmetry": 0.09, "isotope": "79Br", "quadrupole_coupling_size_MHz": 225, "highest_NQR_line_MHz": 113}}}, "structure": {"cell": {"a": 7.678, "b": 7.856, "c": 9.624, "alpha": 97.52, "beta": 94.46, "gamma": 110.45}, "sites": [["N", "2i", 0.0569, 0.3121, 0.1644], ["H", "2i", 0.0399, 0.8425, 0.6773], ["H", "2i", 0.0614, 0.8437, 0.3075], ["H", "2i", 0.071, 0.4582, 0.664], ["H", "2i", 0.1504, 0.3692, 0.3783], ["H", "2i", 0.2796, -0.0136, 0.8451], ["H", "2i", 0.3301, 0.8272, 0.5965], ["H", "2i", 0.3713, 0.6069, 0.5841], ["H", "2i", 0.3537, 0.1028, 0.2995], ["H", "2i", 0.4613, 0.1745, 0.0711], ["Au", "2i", 0.4279, 0.6176, 0.2597], ["C", "2i", 0.0159, 0.3022, 0.3109], ["C", "2i", 0.0059, 0.7673, 0.0798], ["C", "2i", 0.0673, 0.8069, 0.9502], ["C", "2i", 0.109, 0.8722, 0.2071], ["C", "2i", 0.1177, 0.6032, 0.6541], ["C", "2i", 0.2099, 0.4386, 0.132], ["C", "2i", 0.2323, 0.9535, 0.9449], ["C", "2i", 0.2817, 0.6837, 0.6099], ["C", "2i", 0.2731, 1.0182, 0.2014], ["C", "2i", 0.3332, 0.0586, 0.0721], ["S", "2i", 0.2066, 0.4181, 0.9523], ["Br", "2i", 0.2909, 0.1758, 0.5889]], "relaxed_in": "r²SCAN+rVV10", "starting_structure": "a measured one from the Crystallography Open Database"}, "ground_state": {"method": "r²SCAN+rVV10", "program": "dft", "energy_above_hull_meV_per_atom": 246, "magnetic_order": "none"}, "notes_on_the_results": {"notes": ["By Löwdin's projections in the DFT code, Au's d orbitals hold 9.59 electrons, and dxy + dx²−y² − (dxz + dyz)/2 − dz² is +0.33, with z along the axis of Vzz. These counts move charge from anions to cations, so they compare only between sites with like neighbours, and to about 0.03 electron. A positive imbalance makes Vzz more positive, but uneven p orbitals, which aren't counted, often outweigh it.", "The gradient at Au is less sure than the known error says. Those of linear gold(I) were 11 to 38% too small, and those of square-planar gold(III) up to 1.9 mm/s off, most of all where the measured one is near zero.", "Where the asymmetry is near 1, Vzz's sign and axis say little.", "The remaining notes are on the crystal's structure and ground state.", "The crystal's relaxation moved far from the starting structure."]}, "run_times": {"this_property": ["r²SCAN+rVV10 single point with electric field gradients (46 atoms, 80 k-points): 43 s on 4 vCPUs (Intel Xeon).", "r²SCAN+rVV10 single point (46 atoms, 80 k-points): 32 s on 16 vCPUs (AMD EPYC).", "Together these used 11 vCPU-minutes."]}}